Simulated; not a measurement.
{"formula": "PtSnTe", "space_group": "Pca2_1", "property": "surface energy and work function", "of": {"face": "(0 0 1)", "terminations": ["Sn, with Pt at 0.85 Å beneath it as cut", "Te, with Pt at 0.80 Å beneath it as cut"]}, "method": {"name": "r²SCAN on a slab", "program": "dft", "known_error": "In our r²SCAN tests, work functions were 0.2 eV too low on average and up to 0.7 (37 faces of 16 crystals), and five elements' mean surface energies within 21% of measurement; compounds' are untested."}, "notes": ["The surface stress is rough: in our test on one face of a metal, it went from 0.8 to 1.9 N/m with the mesh and the thickness.", "The slab's two sides differ, so its energy and stress are their means, and any pair of numbers is in the order of the terminations.", "The slab is bare and stoichiometric. A learned potential (PET-OMat) chose its cut and starting positions, from which r²SCAN relaxed it, with its middle held. A reconstruction may have been missed, and no other thickness was tried.", "The values leave out spin–orbit coupling."], "caution": "The crystal's structure or ground state is in some doubt; see the notes after the results.", "values": {"mean_surface_energy_J_per_m2": 0.89, "work_function_eV": [4.49, 5.11], "mean_tensile_surface_stress_averaged_over_directions_N_per_m": -0.1, "outer_atoms_move_out_from_slab_middle_A": [{"Sn": -0.14}, {"Te": 0.06}]}, "structure": {"cell": {"a": 6.542, "b": 6.567, "c": 6.528}, "sites": [["Pt", "4a", 0.0043, 0.2452, 0], ["Sn", "4a", 0.1286, 0.1189, 0.37], ["Te", "4a", 0.1247, 0.6287, 0.1229]], "relaxed_in": "r²SCAN", "starting_structure": "a calculated one from the Materials Cloud three-dimensional crystals database, as copied in the data set Massive Atomic Diversity", "slab": {"atoms": 24, "thickness_A": 13.1, "surface_cell": {"a": 6.54, "b": 6.57, "gamma": 90.0}}}, "ground_state": {"method": "r²SCAN", "program": "dft", "energy_above_hull_meV_per_atom": 0, "magnetic_order": "none"}, "notes_on_the_results": {"notes": ["The cut breaks 4.7 Pt–Sn (2.68 Å) and 4.7 Pt–Te (2.73 Å) bonds per nm², besides 4.7 Sn–Te (3.60 Å) contacts, for the two new faces together.", "The remaining notes are on the crystal's structure and ground state.", "Without spin–orbit coupling, a narrow gap in r²SCAN of a compound of Sb, Te, Hg or Tl can be too wide as well as too narrow."]}, "run_times": {"this_property": ["The learned potential PET-OMat, first guess at the structure, which DFT may not use (12 atoms): 14 s on 4 vCPUs (Intel Xeon).", "The learned potential PET-OMat, screening and relaxations of candidate slabs, 3 runs (at most 128 atoms): from 72 s (1 face) to 5.2 min (12 faces) on 16 vCPUs (AMD EPYC), summing to 8.3 min.", "r²SCAN relaxation in a fixed cell, 3 runs (24 atoms, 36 k-points, cell with vacuum): from 43 s (5 steps) to 53 s (6 steps) on 16 vCPUs (AMD EPYC), summing to 2.5 min.", "r²SCAN single point, 5 runs: from 28 s (12 atoms, 810 k-points) to 74 s (24 atoms, 81 k-points, cell with vacuum) on 16 vCPUs (AMD EPYC), summing to 3.7 min.", "r²SCAN single point (12 atoms, 810 k-points): 2.3 min on 4 vCPUs (Intel Xeon 6975P-C).", "Together these used 4.0 vCPU-hours.", "These runs were for 3 cuts of its faces together."]}}